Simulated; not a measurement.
{"formula": "SrAg8In3", "space_group": "R3m", "property": "relaxed structure and formation energy", "method": {"name": "r²SCAN", "program": "dft", "known_error": "On alloys and other crystals with few anions or none in our tests, it missed measured formation enthalpies by 0.05 eV per atom and volumes by 1.5% on average. Its competing phases and elements may have used any of our builds. Put on one zero, their energies agreed within 0.13 meV per atom in nine of ten, but about one magnetic run in fifty ended in another state."}, "notes": ["A learned potential took the relaxation's first steps, and DFT finished it. No distortion of lower symmetry was looked for, except any that an order of spins or orbitals brings, so the crystal may be unstable against one.", "The hull is built from a list of measured and predicted phases of these elements, in the same method. Most of those were relaxed by a learned potential and then loosely by DFT, which in a few left the potential's cell as it was.", "In our tests the cohesive energies of 22 transition metals missed by 0.4 eV per atom on average, and a compound carries its elements' errors in proportion.", "The states at the Fermi level are averaged over about 0.1 eV.", "A label such as Ag1 counts that element's sites, in the structure's order.", "The formation energy is relative to fcc Sr (ferromagnetic in r²SCAN, unlike the real metal; the moments lower that metal by about 8 meV per Sr atom), fcc Ag and tetragonal In.", "Our list of phases has no other structure of this formula, so none was compared."], "structure": {"cell": {"a": 5.565, "c": 27.958}, "sites": [["Sr", "3a", 0, 0, 0], ["Ag", "3a", 0, 0, 0.1872], ["Ag", "3a", 0, 0, 0.6873], ["Ag", "9b", 0.1657, 0.8343, 0.7721], ["Ag", "9b", 0.1676, 0.8324, 0.2684], ["In", "3a", 0, 0, 0.385], ["In", "3a", 0, 0, 0.501], ["In", "3a", 0, 0, 0.8719]], "relaxed_in": "r²SCAN", "before_relaxation": {"source": "a calculated one from the Alexandria database", "space_group": "R3m", "cell": {"a": 5.629, "c": 28.257}, "sites": [["Sr", "3a", 0, 0, 0], ["Ag", "3a", 0, 0, 0.1869], ["Ag", "3a", 0, 0, 0.6871], ["Ag", "9b", 0.1657, 0.8343, 0.7716], ["Ag", "9b", 0.1673, 0.8327, 0.2687], ["In", "3a", 0, 0, 0.3811], ["In", "3a", 0, 0, 0.4987], ["In", "3a", 0, 0, 0.873]]}}, "values": {"formation_energy_eV_per_atom": -0.087, "energy_above_hull_meV_per_atom": 90, "cohesive_energy_eV_per_atom": 2.75, "band_gap_eV": 0.0, "states_at_fermi_level_per_eV_per_atom": 0.48, "unenhanced_sommerfeld_coefficient_mJ_per_K2_per_mol_of_atoms": 1.13, "density_g_per_cm3": 8.6, "volume_Å3_per_atom": 20.83, "magnetic_order": "none", "dimensions_of_bonding": 3, "is_polar": true, "nearest_neighbours_Å": {"Ag–Ag": 2.77, "Ag–In": 3.16, "Sr–Ag": 3.26}, "neighbours": {"Sr": "12 Ag (3 at 3.26, 6 at 3.32 and 3 at 3.36 Å) and 4 In (3 at 3.52 and 1 at 3.58 Å)", "Ag1": "6 Ag (3 at 2.79 and 3 at 2.80 Å) and 6 In (3 at 3.25 and 3 at 3.26 Å) [icosahedron]", "Ag2": "6 Ag (3 at 2.86 and 3 at 2.88 Å), 3 Sr at 3.26 Å and 3 In at 3.33 Å [icosahedron]", "Ag3": "6 Ag (2 at 2.77, 3 at 2.80 and 1 at 2.86 Å), 5 In (2 at 3.16, 1 at 3.22 and 2 at 3.28 Å) and 1 Sr at 3.36 Å [icosahedron]", "Ag4": "6 Ag at 2.77 to 2.88 Å, 4 In (1 at 3.24, 2 at 3.30 and 1 at 3.64 Å) and 2 Sr at 3.32 Å [icosahedron]", "In1": "12 Ag (6 at 3.16, 3 at 3.33 and 3 at 3.64 Å), 1 In at 3.24 Å and 3 Sr at 3.52 Å", "In2": "12 Ag (3 at 3.24, 3 at 3.26 and 6 at 3.28 Å) and 4 In (1 at 3.24 and 3 at 3.38 Å)", "In3": "12 Ag (3 at 3.22, 3 at 3.25 and 6 at 3.30 Å), 3 In at 3.38 Å and 1 Sr at 3.58 Å"}, "lowest_mixture_of_other_formulas": [{"formula": "Ag7In", "space_group": "Fm-3m", "share_of_atoms": 0.667, "formation_energy_eV_per_atom": -0.032, "structure_is_from": "Alexandria"}, {"formula": "SrIn2", "space_group": "P6_3/mmc", "share_of_atoms": 0.25, "formation_energy_eV_per_atom": -0.621, "structure_is_from": "the Materials Project"}, {"formula": "Ag", "share_of_atoms": 0.083}], "energy_above_that_mixture_meV_per_atom": 90}, "notes_on_the_results": {"notes": ["No lower state came from starting with parallel or opposed spins."]}, "run_times": {"relaxation_and_ground_state": ["The learned potential PET-MAD, first guess at the structure, which DFT may not use (12 atoms): 10 s on 4 vCPUs (AMD EPYC).", "r²SCAN single point, 10 runs (12 atoms): from 27 s (200 k-points, light settings) to 62 s (196 k-points, spin-polarised, light settings) on 4 vCPUs (Intel Xeon), summing to 8.2 min.", "r²SCAN single point, 2 runs (24 atoms, spin-polarised, light settings): 31 s (98 k-points) and 79 s (100 k-points) on 16 vCPUs (Intel Xeon).", "r²SCAN relaxation, 2 runs (12 atoms, 5 steps): 25 s (196 k-points) and 28 s (392 k-points) on 16 vCPUs (Intel Xeon).", "r²SCAN single point with band energies (12 atoms, 196 k-points, bands at 98 k-points): 45 s on 16 vCPUs (Intel Xeon).", "Together these used 89 vCPU-minutes."]}}